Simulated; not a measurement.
{"defect": "La in place of Zr", "place": "5.2 Å from the electrode's outer plane at interface 1, in the orthorhombic Hf₀.₅Zr₀.₅O₂", "stack": "orthorhombic Hf₀.₅Zr₀.₅O₂ between TiN(111) electrodes with 5.6 more O per nm²", "series": ["La in place of the oxide's cation, in a stack of orthorhombic Hf₀.₅Zr₀.₅O₂ between TiN(111) electrodes with 5.6 more O per nm², by its depth"], "model": "The clean cell has 374 atoms and an area of 160 Å², with sides of 15.2 and 10.5 Å. It repeats the electrode and the oxide with no vacuum, so it's a shorted capacitor with two interfaces, whose outer planes of metal are 18.1 Å apart. The electrode is 7 atomic planes of rock-salt TiN(111), ending in Ti. It's strained by +1.6% and +1.3% in the plane, to fit the oxide, which has r²SCAN's lattice. The oxide has 9 O atoms beyond its formula for each interface. Its interior is polarised across the layers, from interface 2 towards interface 1, and its planes of Hf and Zr alternate. From interface 1 to 2, its planes of 12 cations have 20, 24, 25, 24, 24, 24 and 21 O atoms before, between and after them. The oxide's first layer at interface 1 is polarised the other way, which makes a head-to-head wall about 5 Å in, with an extra O atom. The learned potential PET-MAD annealed its faces from 2200 K, with springs that kept the electrode whole and the layers from mixing. r²SCAN took the lowest of 3 such stacks, tried 14 local disturbances on it (none of the last round lowered it by over 0.06 eV), and relaxed its atoms and period. It is one model, and a real interface has many structures. The Zr atoms at the head-to-head wall can trap electrons, which then count in the charge state of a defect beside them.", "method": "Plane-wave PAW DFT, with waves that fade out about a cutoff of 510 eV and end at 561, a shifted 2×2×1 k-mesh and 0.2 eV of Gaussian smearing, extrapolated to none. The meta-GGA r²SCAN and the screened hybrid HSE06 each relaxed all the atoms, and the meta-GGA LAK is a single point on r²SCAN's structures. Each functional's last run had a search for lower electronic states, and a free spin unless a note says otherwise. A hybrid gives the oxide the widest gap of these, and is the least suited to the metal. The learned potential PET-MAD relaxed 14 starts at this site. r²SCAN relaxed 2 of the resulting forms, and then the lowest with its ions moved as for a higher and a lower charge. HSE06 began from r²SCAN's lowest, from any near rival of another charge, and with those moves if a level lay near the Fermi level. Before r²SCAN's lowest form was chosen, another learned potential relaxed 64 distortions of the best so far, and r²SCAN relaxed 1 of the new forms that it gave. The lattice is the clean stack's. Every formation energy includes r²SCAN's step to a 4×4×1 mesh, which is +0.00 eV. The oxide's band edges are its bulk's in the same functional, lined up by the potential at its inner atoms. The cell is neutral, so any charge on the defect comes from the electrodes, whose Fermi level sets it. Every value is for this cell's 6.3 × 10¹³ defects per cm², with no correction to a lone defect. Inside the oxide that density favours smaller charges, lowers a positive defect's levels and raises a negative one's. No value has vibrations or temperature.", "known_errors": "Against 10 measured barriers for electrons, in stacks with stoichiometric interfaces, HSE06 was 1.34 eV off on average (42% of their size), mostly too low. That failed our check, as it did no better between like cases than predicting no change. Against 8 measured barriers for electrons, in stacks with oxidised interfaces, HSE06 was 0.80 eV off on average (25% of their size), mostly too low. That failed our check, as it did no better between like cases than predicting no change. A defect's shift of the barrier had the measured sign in 9 of 9 cases in HSE06, as a median over sites, though 7 of those medians were under 0.1 eV. No formation energy or size of a shift was checked. Where this model's barriers differ from a real gate's, a defect inside the oxide can take another charge there, and its energy differs by about its charge times that. In r²SCAN, doubling the cell's area (at one k-point) lowered the formation energies of charged defects inside the oxide by 0.07 to 0.21 eV in HfO₂ (four cases, averaging 3.5% of their mean size) and by 0.4 to 0.5 eV in SiO₂ (three, 23%). It moved two in amorphous Al₂O₃ by −0.1 and +0.7 eV, the second of which had rebuilt the small cell's glass, and two at an interface by up to 0.06 eV. A harder search, from other random starts, agreed within 0.02 eV in 22 of 23 sampled cases, and lowered one O vacancy in a glass by 1.4 eV (23%). Both used only PET-MAD. Further starts from another learned potential lowered 5 of 50 cases by over 0.1 eV, by a median of 0.4 eV (19%) and up to 4.8, and the method says whether this case had those. No search annealed, so a lower form can still be missed, above all in a glass.", "notes": ["In LAK and r²SCAN the oxide's inner atoms hold a little charge at the Fermi level, in the tails of the electrode's states or in states of their own.", "The clean oxide has filled states of its own in its gap, 1.1 eV under the Fermi level in r²SCAN.", "With a free spin HSE06 makes a false magnet of this electrode (0.19 μB on its average atom), so its values here have no spin."], "conventions": "A formation energy exchanges atoms with double hcp La and hcp Zr. A solid element has its r²SCAN structure and no spin, and a hybrid's energy for a metal is a doubtful zero. Edges and peaks count from the Fermi level, and the near atoms' places from the defect, with z rising through the oxide from interface 1 to 2. The barrier runs from the Fermi level to the oxide's conduction edge, and HSE06's is for its own relaxed stack. The bands' shift fades towards a far electrode because the two are shorted. A peak is one in the density of Kohn–Sham states on the oxide's atoms near the defect, between −5 and +2.8 eV, and isn't a charge transition level. An orbital of both spins that lay wholly on those atoms would count as two states. The defect's charge state counts from the clean site, and is inferred from the count of electrons, the spin and the electrode's gain of Bader electrons, where those agree. Other charge states are given if they were found within 0.7 eV in r²SCAN, or 0.35 in HSE06. The electrode's gain is a tenth to four fifths of the charge, since the oxide's polarisation offsets part of it, and its outer layer can take part.", "the_site_in_the_clean_stack_in_r²SCAN": [{"atom": "Zr189", "bonds_angstrom": ["O 2.10", "O 2.12", "O 2.13", "O 2.18", "O 2.20", "O 2.25", "O 2.31"], "bader_charge": 2.52}], "formation_energy_eV": {"HSE06": -0.66, "LAK": -0.32, "r²SCAN": -0.56}, "inferred_charge_state": {"HSE06": "−1", "LAK": "−1", "r²SCAN": "−1"}, "electron_barrier_of_the_clean_interface_eV": {"HSE06": 0.44, "LAK": 0.12, "r²SCAN": 0.15}, "agreement_of_the_functionals": {"formation_energy": "the same sign in all, with a spread of 0.34 eV, or 66% of its mean size"}, "relaxed_structure": {"HSE06": {"bonds_angstrom": {"La375": {"O205": 2.3, "O213": 2.31, "O178": 2.38, "O171": 2.41, "O179": 2.44, "O208": 2.45, "O170": 2.48, "O216": 2.8}}, "largest_move_of_a_host_atom_angstrom": {"within 5 Å": 0.38, "beyond": 0.08}, "near_atoms_angstrom": {"La375": [0.0, 0.0, 0.0], "O205": [1.17, -1.45, 1.35], "O213": [-0.97, 0.75, 1.96], "O178": [-1.4, 1.43, -1.29], "O171": [1.25, 1.48, -1.43], "O179": [-1.47, -1.38, -1.38], "O208": [1.46, 1.48, 1.3], "O170": [1.21, -1.39, -1.66], "O216": [-1.51, -1.88, 1.42], "Zr196": [2.44, -2.35, -0.17], "Hf157": [2.6, 0.09, -2.21], "Hf229": [2.35, -0.15, 2.46], "Hf227": [0.03, 2.45, 2.52], "Hf153": [-2.46, -0.02, -2.59], "Hf155": [-0.19, 2.61, -2.48], "Hf225": [-2.64, -0.22, 2.47], "Hf156": [-0.21, -2.69, -2.52]}}, "r²SCAN": {"bonds_angstrom": {"La375": {"O205": 2.31, "O213": 2.32, "O178": 2.38, "O171": 2.42, "O179": 2.44, "O208": 2.46, "O170": 2.48, "O216": 2.79}}, "largest_move_of_a_host_atom_angstrom": {"within 5 Å": 0.39, "beyond": 0.08}}}, "other_minima_without_the_electronic_search": {"r²SCAN": [{"eV_higher": 1.09, "bonded_to": "eight O"}]}, "electrons": {"HSE06": {"oxide_edges_nearest_the_defect_in_the_clean_stack_eV": {"valence": -5.01, "conduction": 0.56}, "those_edges_as_the_layer_of_defects_shifts_them_eV": {"valence": -4.89, "conduction": 0.67}, "peaks_that_it_adds_in_that_gap": "none found", "bader_electrons_gained_by_the_electrode": -0.45, "bader_charges": {"La375": 2.12, "O205": -1.4, "O213": -1.37, "O178": -1.4, "O171": -1.39, "O179": -1.39, "O208": -1.39}, "their_changes_from_the_clean_stack": {"O205": 0.02, "O213": 0.01, "O178": 0.0, "O171": 0.0, "O179": 0.02, "O208": 0.01}, "shift_of_the_oxide's_bands_eV_by_distance_from_that_interface": {"4 Å": 0.11, "7 Å": 0.13, "10 Å": 0.1, "12 Å": 0.08, "15 Å": 0.05}}, "LAK": {"oxide_edges_nearest_the_defect_in_the_clean_stack_eV": {"valence": -4.32, "conduction": 0.26}, "those_edges_as_the_layer_of_defects_shifts_them_eV": {"valence": -4.23, "conduction": 0.34}, "peaks_that_it_adds_in_that_gap": [{"eV": -0.94, "state": "filled", "states_on_the_near_atoms": 0.4, "mostly_on": ["Zr196", "Hf157", "La375"]}], "bader_electrons_gained_by_the_electrode": -0.42, "bader_charges": {"La375": 2.11, "O205": -1.39, "O213": -1.37, "O178": -1.41, "O171": -1.38, "O179": -1.39, "O208": -1.38}, "their_changes_from_the_clean_stack": {"O205": 0.02, "O213": 0.02, "O178": 0.0, "O171": 0.0, "O179": 0.02, "O208": 0.01}, "spin_on_the_near_atoms_muB": 0.0, "shift_of_the_oxide's_bands_eV_by_distance_from_that_interface": {"4 Å": 0.09, "7 Å": 0.09, "10 Å": 0.06, "12 Å": 0.05, "15 Å": 0.03}}, "r²SCAN": {"oxide_edges_nearest_the_defect_in_the_clean_stack_eV": {"valence": -4.17, "conduction": 0.28}, "those_edges_as_the_layer_of_defects_shifts_them_eV": {"valence": -4.09, "conduction": 0.37}, "peaks_that_it_adds_in_that_gap": "none found", "bader_electrons_gained_by_the_electrode": -0.4, "bader_charges": {"La375": 2.08, "O205": -1.38, "O213": -1.34, "O178": -1.38, "O171": -1.36, "O179": -1.37, "O208": -1.36}, "their_changes_from_the_clean_stack": {"O205": 0.02, "O213": 0.02, "O178": 0.0, "O171": 0.0, "O179": 0.02, "O208": 0.01}, "spin_on_the_near_atoms_muB": 0.0, "shift_of_the_oxide's_bands_eV_by_distance_from_that_interface": {"4 Å": 0.08, "7 Å": 0.09, "10 Å": 0.06, "12 Å": 0.05, "15 Å": 0.03}}}, "run_times": ["search of the defect's forms with the learned potential PET-MAD (374 atoms): 269 s on 16 vCPUs (AMD EPYC).", "relaxation with r²SCAN, 6 runs (374 atoms): 123 to 3,671 s each on 32 vCPUs (AMD EPYC, AMD EPYC 9755, Intel Xeon).", "single point with r²SCAN, 4 runs (374 atoms): 703 to 1,614 s each on 32 vCPUs (AMD EPYC, AMD EPYC 9755).", "relaxations with a learned potential, and not DFT (374 atoms): 13 s on one shared H100.", "single point with HSE06, 3 runs (374 atoms): 132 to 2,319 s each on one H200.", "relaxation with HSE06 (374 atoms): 85 s on one H100.", "relaxation with HSE06 (374 atoms): 1,399 s on 60 vCPUs (Intel Xeon).", "single point with HSE06 (374 atoms): 151 s on one H100.", "single point with LAK (374 atoms): 1,137 s on 32 vCPUs (AMD EPYC).", "run in the DFT code that needed a larger machine (374 atoms): 3,807 s on 32 vCPUs (AMD EPYC 9755).", "single point with LAK (374 atoms): 81 s on one H100."]}